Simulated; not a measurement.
{"formula": "Sr2Ni(SeO3)3", "space_group": "P-1", "property": "a calculation that gave no result", "of": {"calculation": "the dielectric response"}, "method": {"name": "the dielectric response, for the crystal as relaxed in r²SCAN+U (U = 2.4 eV on Ni)", "program": "dft"}, "notes": ["Perturbation theory here doesn't take r²SCAN+U with spin. So this calculation moves atoms for the vibrations and the Born charges, and takes the electronic permittivity from HSE06, or failing that from PBEsol. It also repeats the whole in PBEsol, for comparison.", "The remaining notes are on the crystal's structure and ground state.", "In our tests on oxides of divalent Mn or Ni, the gap in r²SCAN with a U was mostly too narrow, by up to 1.8 eV.", "r²SCAN+U can choose the wrong magnetic order, or give one to a crystal that really has none."], "structure": {"cell": {"a": 7.305, "b": 7.622, "c": 8.732, "alpha": 103.06, "beta": 105.59, "gamma": 95.25}, "sites": [["Sr", "2i", 0.1264, 0.4826, 0.3049], ["Sr", "2i", 0.2556, 0.9148, 0.1107], ["Ni", "2i", 0.4046, 0.6648, 0.7468], ["Se", "2i", 0.1375, 0.9165, 0.7043], ["Se", "2i", 0.2666, 0.3625, 0.9117], ["Se", "2i", 0.4042, 0.2128, 0.5448], ["O", "2i", 0.0091, 0.1239, 0.1815], ["O", "2i", 0.026, 0.2949, 0.854], ["O", "2i", 0.135, 0.6979, 0.5973], ["O", "2i", 0.2697, 0.589, 0.9097], ["O", "2i", 0.328, 0.3612, 0.1139], ["O", "2i", 0.3352, 0.4229, 0.5731], ["O", "2i", 0.3573, 0.9443, 0.849], ["O", "2i", 0.3709, 0.7503, 0.3266], ["O", "2i", 0.4372, 0.187, 0.3566]], "relaxed_in": "r²SCAN+U (U = 2.4 eV on Ni)", "starting_structure": "a calculated one from the Materials Project"}, "ground_state": {"method": "r²SCAN+U", "program": "dft", "energy_above_hull_meV_per_atom": 0, "magnetic_order": "antiferromagnetic"}, "notes_on_the_results": {"notes": ["It was stopped before it finished."]}, "run_times": {"this_calculation": ["r²SCAN+U finite-difference Γ-point phonons with their ground state, unfinished (60 atoms, 12 k-points, spin-polarised): 5.4 h on 16 vCPUs (AMD EPYC)."]}}